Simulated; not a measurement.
{"formula": "Tl2Cr2SnSe6", "space_group": "C2/m", "property": "orbital make-up of the electronic states", "method": {"name": "r²SCAN+rVV10, with Löwdin's projections of the states", "program": "our DFT code", "known_error": "In our tests on 61 crystals, our DFT code and VASP agreed within 0.05 eV on a centre and 1 point on a share nine times in ten, but another choice of orbitals often changes a share by 10 to 60% of itself, and typically moves a centre by 0.1 eV, or by 0.3 for an early metal's d and 0.7 for a metal's p."}, "notes": ["Our DFT code projects the states on free atoms' orbitals, made orthogonal by Löwdin's method, and our own script averages over energy, so counts and shares are approximate.", "A shell's centre is the mean energy of the middle 80% of its filled states, over all its element's atoms, and its marks are the means around their 10% and 90% points. Its count includes its share of the bonds, so a formally empty shell has one too.", "Energies are from the valence-band top, and states are counted down to −17 eV. A shell may have gaps between its marks, so its centre is a mean and needn't be a level. Weight in a distant band can pull a mark far out, and the centre too.", "The shares of the highest filled and the lowest empty state are means over any states that are degenerate with them. Those within 0.3 eV can differ, since a flatter band nearby can outweigh that state.", "The rest of the states lies in shells that aren't named, such as most elements' outer s, or in no orbital, as between the atoms. Most metals' empty p shells aren't projected on, so their neighbours' counts and shares take in part of that weight.", "These states are calculated without spin–orbit coupling, which would split Se 4p, Sn 5p and Tl 6p.", "The remaining notes are on the crystal's structure and ground state.", "Without a U, the gap in r²SCAN+rVV10 of a compound with moments on an open d shell can be several times too narrow.", "r²SCAN+rVV10 can choose the wrong magnetic order, or give one to a crystal that really has none."], "structure": {"cell": {"a": 6.512, "b": 11.339, "c": 7.935, "beta": 105.11}, "sites": [["Tl", "4g", 0, 0.1598, 0], ["Cr", "4h", 0, 0.332, 0.5], ["Sn", "2c", 0, 0, 0.5], ["Se", "4i", 0.2945, 0, 0.3148], ["Se", "8j", 0.2357, 0.1739, 0.6876]], "relaxed_in": "r²SCAN+rVV10", "starting_structure": "a calculated one from the Alexandria database"}, "values": {"filled_shells": {"Tl 6s": {"electrons_per_atom": 1.9, "centre_eV": -5.11, "lower_mark_eV": -6.7, "upper_mark_eV": -1.5}, "Tl 6p": {"electrons_per_atom": 1.0, "centre_eV": null, "lower_mark_eV": null, "upper_mark_eV": -1.5}, "Cr 3d": {"electrons_per_atom": 4.7, "centre_eV": -2.33, "lower_mark_eV": -4.7, "upper_mark_eV": -1.2}, "Sn 5s": {"electrons_per_atom": 1.3, "centre_eV": -8.02, "lower_mark_eV": -13.9, "upper_mark_eV": -4.2}, "Sn 5p": {"electrons_per_atom": 2.0, "centre_eV": null, "lower_mark_eV": null, "upper_mark_eV": -2.2}, "Se 4p": {"electrons_per_atom": 4.6, "centre_eV": -2.84, "lower_mark_eV": -5.4, "upper_mark_eV": -1.0}}, "shares_within_0.3_eV_of_the_valence_band_top_percent": {"Se 4p": 76, "Tl 6s": 15, "Cr 3d": 5, "Tl 6p": 2, "the rest": 2}, "shares_within_0.3_eV_of_the_conduction_band_bottom_percent": {"Se 4p": 33, "Cr 3d": 25, "Sn 5s": 18, "Tl 6p": 17, "Sn 5p": 1, "the rest": 6}, "shares_of_the_highest_filled_state_percent": {"Se 4p": 76, "Tl 6s": 17, "Cr 3d": 4, "Sn 5p": 1, "the rest": 2}, "shares_of_the_lowest_empty_state_percent": {"Se 4p": 37, "Sn 5s": 23, "Cr 3d": 21, "Tl 6p": 13, "Sn 5p": 1, "the rest": 6}}, "ground_state": {"method": "r²SCAN+rVV10", "program": "our DFT code", "energy_above_hull_meV_per_atom": 0, "magnetic_order": "antiferromagnetic"}, "notes_on_the_results": {"notes": ["Part of Tl 6p lies far down, among the s bands, which pull its lower mark down to −13.3 eV, and can pull its centre too, which comes out at −5.15 eV, so neither is given as a value.", "Part of Sn 5p lies far down, among the s bands, which pull its lower mark down to −13.3 eV, and can pull its centre too, which comes out at −5.95 eV, so neither is given as a value."]}, "run_times": {"this_property": ["Our DFT code, r²SCAN+rVV10 single point with density of states (22 atoms, 60 k-points, 378-point k-mesh for the density of states, spin-polarised): 4.2 min on 16 vCPUs (AMD EPYC)."]}}